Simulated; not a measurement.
{"formula": "Ba2Mg5Sn3", "space_group": "Ibam", "property": "orbital make-up of the electronic states", "method": {"name": "r²SCAN, with Löwdin's projections of the states", "program": "our DFT code", "known_error": "In our tests on 61 crystals, our DFT code and VASP agreed within 0.05 eV on a centre and 1 point on a share nine times in ten, but another choice of orbitals often changes a share by 10 to 60% of itself, and typically moves a centre by 0.1 eV, or by 0.3 for an early metal's d and 0.7 for a metal's p."}, "notes": ["Our DFT code projects the states on free atoms' orbitals, made orthogonal by Löwdin's method, and our own script averages over energy, so counts and shares are approximate.", "A shell's centre is the mean energy of the middle 80% of its filled states, over all its element's atoms, and its marks are the means around their 10% and 90% points. Its count includes its share of the bonds, so a formally empty shell has one too.", "Energies are from the Fermi level, and states are counted down to −17 eV. A shell may have gaps between its marks, so its centre is a mean and needn't be a level. Weight in a distant band can pull a mark far out, and the centre too.", "Densities of states are of both spins, and are converged to about 5%, except beside narrow peaks and in dips. Those at the Fermi level are averaged over about 0.1 eV, so beside a steep edge they take in its tail.", "The rest of the states lies in shells that aren't named, such as most elements' outer s, or in no orbital, as between the atoms. Most metals' empty p shells aren't projected on, so their neighbours' counts and shares take in part of that weight.", "The empty d shell of Ba is projected on for the shares, and not for the counts.", "The d shell of Ba is wide enough to take in part of the neighbours' states, so its weight at the Fermi level can be too high.", "These states are calculated without spin–orbit coupling, which would split Ba 5p and Sn 5p."], "values": {"filled_shells": {"Ba 5p": {"electrons_per_atom": 6.0, "centre_eV": -14.12, "lower_mark_eV": -14.2, "upper_mark_eV": -14.0}, "Sn 5s": {"electrons_per_atom": 1.7, "centre_eV": -7.33, "lower_mark_eV": -8.4, "upper_mark_eV": -3.9}, "Sn 5p": {"electrons_per_atom": 4.2, "centre_eV": -2.05, "lower_mark_eV": -4.0, "upper_mark_eV": -0.8}}, "states_at_the_fermi_level_per_eV_per_atom": 0.25, "mean_states_per_eV_per_atom_in_ranges_from_the_fermi_level": {"−1.5 to 0 eV": 0.47, "−0.3 to 0 eV": 0.3, "0 to 0.3 eV": 0.24, "0 to 1.5 eV": 0.4}, "shares_at_the_fermi_level_percent": {"Sn 5p": 31, "Ba 5d": 29, "Sn 5s": 2, "the rest": 38}, "states_at_the_fermi_level_per_eV_per_atom_of_its_element": {"Ba 5d": 0.35, "Sn 5s": 0.018, "Sn 5p": 0.26}}, "structure": {"cell": {"a": 12.426, "b": 13.946, "c": 6.868}, "sites": [["Ba", "8j", 0.2408, 0.3766, 0], ["Mg", "4a", 0, 0, 0.25], ["Mg", "8g", 0, 0.2351, 0.25], ["Mg", "8j", 0.1285, 0.6241, 0], ["Sn", "4b", 0.5, 0, 0.25], ["Sn", "8j", 0.1412, 0.122, 0]], "relaxed_in": "r²SCAN", "starting_structure": "a calculated one from the Alexandria database"}, "ground_state": {"method": "r²SCAN", "program": "our DFT code", "energy_above_hull_meV_per_atom": 41, "magnetic_order": "none"}, "notes_on_the_results": {"notes": ["Within 1.5 eV of the Fermi level the density of states, per eV and atom and averaged over about 0.1 eV, is highest (0.83) at the lower end of that range. Within 1.5 eV of the Fermi level it is lowest (0.19) at −0.40 eV."]}, "run_times": {"this_property": ["Our DFT code, r²SCAN single point with density of states, 2 runs (20 atoms, 6×6×6 k-mesh, 11×11×11 k-mesh for the density of states): 95 s to 1.8 min each on 16 vCPUs (AMD EPYC).", "Of these, the runs added for the analysis of the shells (methods run: r²SCAN) used 25 vCPU-minutes.", "Of these, the runs added for the analysis of the Fermi level (methods run: r²SCAN) used 29 vCPU-minutes.", "A calculation may also rest on runs that weren't added for it."]}}